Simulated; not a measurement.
{"formula": "Cs3La2DySe6", "space_group": "C2/m", "property": "Bader charges", "method": {"name": "r²SCAN+rVV10, with Bader's analysis of the density", "program": "our DFT code", "known_error": "In our tests on ten compounds of lanthanides with 4f in the core, our DFT code's charge on the lanthanide was 0.03 to 0.08 e higher than VASP's, and no other element's differed by more."}, "notes": ["A Bader charge is not an oxidation state: in a salt it's usually smaller, and in an alloy it also counts how the atoms share the space.", "Our own script averages the atoms' charges, and gives any maximum of the density on a bond between two like atoms of a non-metal or metalloid to those atoms.", "The remaining notes are on the crystal's structure and ground state.", "Dy is calculated as trivalent, with its 4f electrons held in the core, so their moment and levels are left out. Its PAW file is pslibrary's, regenerated with an added f projector that was set by agreement with VASP.", "The gap in r²SCAN+rVV10 is usually too narrow, but the 4f levels that are left out, above all Pr's and Tb's, can really lie inside a wide gap, and make the real one narrower still."], "structure": {"cell": {"a": 7.57, "b": 13.111, "c": 8.693, "beta": 106.88}, "sites": [["Cs", "2a", 0, 0, 0], ["Cs", "4g", 0, 0.3307, 0], ["La", "4h", 0, 0.1664, 0.5], ["Dy", "2d", 0, 0.5, 0.5], ["Se", "4i", 0.2432, 0, 0.6917], ["Se", "8j", 0.2239, 0.3396, 0.6904]], "relaxed_in": "r²SCAN+rVV10", "starting_structure": "a calculated one from the Alexandria database"}, "values": {"mean_charges_e": {"Cs": 0.77, "La": 1.86, "Dy": 1.91, "Se": -1.32}, "mean_basin_volumes_Å3": {"Cs": 38.4, "La": 22.4, "Dy": 17.0, "Se": 39.3}}, "ground_state": {"method": "r²SCAN+rVV10", "program": "our DFT code", "energy_above_hull_meV_per_atom": 7, "magnetic_order_without_4f_moments": "none"}, "run_times": {"this_property": ["Our DFT code, r²SCAN+rVV10 single point with Bader charges (12 atoms, 100 k-points): 9 s on 16 vCPUs (AMD EPYC)."]}}